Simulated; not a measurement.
{"formula": "Sr2VCl6", "space_group": "P2_1/c", "property": "relaxed structure and formation energy", "method": {"name": "r²SCAN+U+rVV10 (U = 1 eV on V)", "program": "dft", "known_error": "On oxides and halides with a U in our tests, it missed measured formation enthalpies by 0.03 eV per atom and volumes by 2% on average. Its competing phases and elements may have used any of our builds. Put on one zero, their energies agreed within 0.13 meV per atom in nine of ten, but about one magnetic run in fifty ended in another state."}, "notes": ["A learned potential took the relaxation's first steps, and DFT finished it. No distortion of lower symmetry was looked for, except any that an order of spins or orbitals brings, so the crystal may be unstable against one.", "The hull is built from a list of measured and predicted phases of these elements, in the same method. Most of those were relaxed by a learned potential and then loosely by DFT, which in a few left the potential's cell as it was.", "The energies of the metals with a U, and of O₂, F₂ and Cl₂, each have a shift that is fitted to measured formation enthalpies.", "A label such as Cl1 counts that element's sites, in the structure's order.", "Our list of phases has no other structure of this formula, so none was compared.", "In our tests on five chlorides and bromides, the gap in r²SCAN with a U was up to 1.5 eV too narrow.", "r²SCAN+U+rVV10 can choose the wrong magnetic order, or give one to a crystal that really has none."], "caution": "Some of these results are doubtful; see the notes after them.", "structure": {"cell": {"a": 6.415, "b": 7.493, "c": 11.127, "beta": 123.93}, "sites": [["Sr", "4e", 0.2844, 0.1082, 0.7454], ["V", "2a", 0, 0, 0], ["Cl", "4e", 0.144, 0.0273, 0.2558], ["Cl", "4e", 0.212, 0.7015, 0.0547], ["Cl", "4e", 0.378, 0.1675, 0.0543]], "relaxed_in": "r²SCAN+U+rVV10 (U = 1 eV on V)", "before_relaxation": {"source": "a calculated one from the Alexandria database", "space_group": "P2_1/c", "cell": {"a": 6.62, "b": 7.536, "c": 11.382, "beta": 124.55}, "sites": [["Sr", "4e", 0.2811, 0.1086, 0.7465], ["V", "2a", 0, 0, 0], ["Cl", "4e", 0.1318, 0.0291, 0.2495], ["Cl", "4e", 0.2115, 0.7047, 0.0566], ["Cl", "4e", 0.3706, 0.164, 0.0568]]}}, "values": {"formation_energy_eV_per_atom": -2.445, "energy_above_hull_meV_per_atom": 0, "band_gap_eV": 3.32, "gap_is_direct": false, "least_direct_gap_eV": 3.37, "density_g_per_cm3": 3.28, "volume_Å3_per_atom": 24.65, "magnetic_order": "ferromagnetic", "kind_of_order_is_decided_in_this_method": false, "net_moment_μB_per_formula_unit": 3.0, "dimensions_of_bonding": 3, "is_polar": false, "nearest_neighbours_Å": {"V–Cl": 2.46, "Sr–Cl": 2.9}, "neighbours": {"Sr": "8 Cl at 2.90 to 3.17 Å [1 more Cl at 3.81 Å]", "V": "6 Cl (2 at 2.46, 2 at 2.49 and 2 at 2.51 Å) [VCl₆ octahedron, angles 86 to 94°]", "Cl1": "1 V at 2.46 Å and 2 Sr at 2.90 and 2.92 Å", "Cl2": "1 V at 2.51 Å and 3 Sr (1 at 3.00, 1 at 3.07 and 1 at 3.15 Å)", "Cl3": "1 V at 2.49 Å and 3 Sr (1 at 2.92, 1 at 3.02 and 1 at 3.17 Å)"}, "shortest_distances_of_other_pairs_Å": {"Sr–V": 3.72}, "lowest_mixture_of_other_formulas": [{"formula": "SrCl2", "space_group": "Pnma", "share_of_atoms": 0.667, "formation_energy_eV_per_atom": -2.857, "structure_is_by_analogy": true}, {"formula": "VCl2", "space_group": "P-3m1", "share_of_atoms": 0.333, "formation_energy_eV_per_atom": -1.623, "structure_is_from": "the Materials Project"}], "energy_above_that_mixture_meV_per_atom": 0}, "notes_on_the_results": {"notes": ["The lowest orders that were compared lie within 1 meV per magnetic atom of each other, so in this method the crystal would order only below about 10 K, if at all, unless other pairs of spins couple more strongly.", "Through its 8 Cl, Sr shares a face with 1 V, edges with 4 Sr and 2 V, and corners with 6 Sr and 1 V. Through its 6 Cl, V shares faces with 2 Sr, edges with 4 Sr, and corners with 2 Sr.", "The formation energy is relative to fcc Sr (ferromagnetic in r²SCAN+rVV10, unlike the real metal; the moments lower that metal by about 8 meV per Sr atom), V's fitted energy and Cl₂'s fitted energy.", "The SrCl₂ in the mixture lies 9 meV per atom below a measured form, which is in space group Fm-3m (COD 1541509).", "The relaxed crystal is itself among the listed phases, one from Alexandria.", "The magnetic order is undecided, since the lowest states are too close to rank with confidence.", "The gap depends on the order: in r²SCAN+U+rVV10 and on the same k-points, another state, with opposed spins and no net moment, has a gap that is 0.12 eV wider.", "Occupations of the d shells' natural orbitals, out of 1 for each spin, with U = 1 eV on V: V, majority 0.99 × 3, 0.17, 0.16 and minority 0.14, 0.13, 0.04 × 2, 0.03.", "The band gap is indirect, from Γ to the zone-boundary point k = (0.5, 0.5, −0.5). Both edges of the gap belong to the majority spin. The least direct gap within one spin lies at the zone-boundary point k = (0.5, 0.5, −0.5). Here k is in the reciprocal axes of the conventional cell."]}, "run_times": {"relaxation_and_ground_state": ["The learned potential PET-OMat, first guess at the structure, which DFT may not use (18 atoms): 11 s on 4 vCPUs (AMD EPYC).", "r²SCAN+U+rVV10 single point, 13 runs (spin-polarised): from 5 s (18 atoms, 24 k-points, light settings) to 21 s (18 atoms, 96 k-points) on 16 vCPUs, summing to 2.5 min.", "r²SCAN+U+rVV10 single point (18 atoms, 24 k-points, light settings): 18 s on 4 vCPUs (Intel Xeon).", "r²SCAN+U+rVV10 relaxation (18 atoms, 24 k-points, spin-polarised, 5 steps): 16 s on 16 vCPUs (AMD EPYC).", "r²SCAN+U+rVV10 single point with band energies, 2 runs (18 atoms, 96 k-points, spin-polarised): 33 s (bands at 74 k-points) and 40 s (bands at 31 k-points) on 16 vCPUs.", "Together these used 65 vCPU-minutes."]}}